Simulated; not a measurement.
{"formula": "LaNi4Ge2", "space_group": "R-3m", "property": "relaxed structure and formation energy", "method": {"name": "r²SCAN", "program": "dft", "known_error": "On alloys and other crystals with few anions or none in our tests, it missed measured formation enthalpies by 0.05 eV per atom and volumes by 1.5% on average. Its competing phases and elements may have used any of our builds. Put on one zero, their energies agreed within 0.13 meV per atom in nine of ten, but about one magnetic run in fifty ended in another state."}, "notes": ["A learned potential took the relaxation's first steps, and DFT finished it. No distortion of lower symmetry was looked for, except any that an order of spins or orbitals brings, so the crystal may be unstable against one.", "The hull is built from a list of measured and predicted phases of these elements, in the same method. Most of those were relaxed by a learned potential and then loosely by DFT, which in a few left the potential's cell as it was.", "In our tests the cohesive energies of 22 transition metals missed by 0.4 eV per atom on average, and a compound carries its elements' errors in proportion.", "The states at the Fermi level are averaged over about 0.1 eV.", "A label such as Ni1 counts that element's sites, in the structure's order.", "The formation energy is relative to double hcp La, ferromagnetic fcc Ni and diamond Ge."], "values": {"formation_energy_eV_per_atom": -0.464, "energy_above_hull_meV_per_atom": 47, "cohesive_energy_eV_per_atom": 4.79, "band_gap_eV": 0.0, "states_at_fermi_level_per_eV_per_atom": 0.79, "unenhanced_sommerfeld_coefficient_mJ_per_K2_per_mol_of_atoms": 1.85, "density_g_per_cm3": 7.99, "volume_Å3_per_atom": 15.4, "magnetic_order": "none", "dimensions_of_bonding": 3, "is_polar": false, "nearest_neighbours_Å": {"Ni–Ge": 2.33, "La–Ge": 3.11}, "neighbours": {"La": "6 Ge at 3.11 Å, 8 Ni (2 at 3.33 and 6 at 3.49 Å) and 6 La at 4.01 Å", "Ni1": "4 Ge (1 at 2.33 and 3 at 2.64 Å), 6 Ni (3 at 2.43 and 3 at 2.55 Å) and 1 La at 3.33 Å [3 more Ni at 2.93 Å]", "Ni2": "3 Ge at 2.38 Å, 4 Ni (3 at 2.43 and 1 at 2.52 Å) and 3 La at 3.49 Å [3 more Ni at 2.93 Å]", "Ge": "7 Ni (1 at 2.33, 3 at 2.38 and 3 at 2.64 Å) and 3 La at 3.11 Å"}, "lowest_mixture_of_other_formulas": [{"formula": "LaNi5Ge3", "space_group": "Cmcm", "share_of_atoms": 0.514, "formation_energy_eV_per_atom": -0.518, "structure_is_from": "Alexandria"}, {"formula": "LaNi4Ge", "space_group": "Cmmm", "share_of_atoms": 0.343, "formation_energy_eV_per_atom": -0.419, "structure_is_by_analogy": true}, {"formula": "LaNi2Ge2", "space_group": "I4/mmm", "share_of_atoms": 0.143, "formation_energy_eV_per_atom": -0.701, "structure_is_from": "the Materials Project"}], "energy_above_that_mixture_meV_per_atom": 47}, "structure": {"cell": {"a": 4.011, "c": 23.214}, "sites": [["La", "3a", 0, 0, 0], ["Ni", "6c", 0, 0, 0.1436], ["Ni", "6c", 0, 0, 0.4457], ["Ge", "6c", 0, 0, 0.2439]], "relaxed_in": "r²SCAN", "before_relaxation": {"source": "a calculated one from the Alexandria database", "space_group": "R-3m", "cell": {"a": 4.059, "c": 23.134}, "sites": [["La", "3a", 0, 0, 0], ["Ni", "6c", 0, 0, 0.143], ["Ni", "6c", 0, 0, 0.4442], ["Ge", "6c", 0, 0, 0.2449]]}}, "notes_on_the_results": {"notes": ["Another structure of this formula, one built by analogy with a form of LaNi₄Sn₂, in space group I4/mcm, lies 2 meV per atom above the crystal, which counts as a tie, and its volume is about 5% smaller.", "No lower state came from starting with parallel or opposed spins."]}, "run_times": {"relaxation_and_ground_state": ["The learned potential PET-OMat, first guess at the structure, which DFT may not use (7 atoms): 7 s on 4 vCPUs (Intel Xeon).", "r²SCAN single point, 10 runs: from 6 s (7 atoms, 100 k-points, spin-polarised) to 20 s (7 atoms, 392 k-points, spin-polarised, light settings) on 4 vCPUs (Intel Xeon), summing to 2.3 min.", "r²SCAN single point (14 atoms, 196 k-points, spin-polarised, light settings): 6 s on 16 vCPUs (AMD EPYC).", "r²SCAN relaxation (7 atoms, 392 k-points, 6 steps): 22 s on 4 vCPUs (Intel Xeon).", "r²SCAN single point with band energies (7 atoms, 400 k-points, bands at 213 k-points): 17 s on 4 vCPUs (Intel Xeon).", "Together these used 14 vCPU-minutes."]}}